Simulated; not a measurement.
{"material": "amorphous GaLaO₃ on GaN", "family": "amorphous insulators on GaN and silicon carbide", "design": {"channel": "GaN", "host": "Ga", "guest": "La", "share": 0.5, "nitrogen": 0}, "what": "one cell of amorphous GaLaO₃", "formula": "Ga21La21O63", "method": "Quenched from the melt with the learned potential PET-MAD, which also gave the vibrations, and relaxed with its cell in r²SCAN (our DFT code). The gap with vibrations is from one snapshot, so its difference from the gap at rest is noisy. A gap is at Γ. It passes over one filled level for every 20 anions, and up to as many empty ones that are spread over fewer than ten atoms. The optical permittivity is from r²SCAN in VASP.", "check_against_measurements": {"summary": "Barriers for holes were compared with 18 photoemission values from three groups, mostly of simple oxides on GaN. A change of insulator within one group's values was 0.63 eV off, against 1.03 eV for predicting no change, but among the metal oxides alone it was hardly better than predicting no change. Barriers for electrons failed the same check (1.6 eV off, no better than no change), and oxynitrides, the interface's own dipole and the other properties are unchecked.", "properties": {"barrier for holes": {"bar": "missed, with an error in a change of 0.63 eV, where 0.5 was allowed and predicting no change gives 1.03", "least_change_taken_as_resolved": "0.65 eV"}}, "failed": {"barrier for electrons": "an error in a change of 1.63 eV, against a bar of 0.50 and 1.60 for predicting no change"}}, "known_limit": "Against 12 measured cases on GaN and SiC, ten of this method's conduction edges were within about 0.8 eV, as often high as low. MgO's was about 3 eV too low, and that of an oxide of Al and Ti 1.5 eV too high. So a change in the barrier for electrons between insulators was no better than predicting none.", "caveats": ["By our own rule, a cell is partly crystallised if its cations' strongest Bragg peak is over half a perfect crystal's. Glassy ones have 0.15 to 0.4 of it, and some lie between.", "The hybrid's gaps of these glasses can miss those of real films by about 2 eV either way. Silica's is 9.9 eV against a measured 8.9 (Afanas'ev and Stesmans, 2000), and MgO's barriers on GaN are 2.3 eV for holes and 0.1 for electrons, against a measured 1.2 and 2.8 (Supardan and colleagues, 2019)."], "quench_ps": 14.4, "partly_crystallised": false, "density_g_cm3": 5.673, "optical_permittivity_zz": 3.825, "gap_ev": {"r2scan": 3.46, "hse06": 4.476, "dielectric_dependent_pbe0": 5.314, "dielectric_dependent_pbe0_with_vibrations": 5.047}, "cations": {"Ga": {"anions_around": 4.19, "median_bond_angstrom": 1.868}, "La": {"anions_around": 6.952, "median_bond_angstrom": 2.488}}, "largest_force_left_ev_angstrom": 0.051, "structure_from_learned_potential": {"lattice_angstrom": [[11.636, 0.0, 0.0], [0.0, 11.636, 0.0], [0.0, 0.0, 11.636]], "sites_fractional": [["Ga", 0.0012, 0.1493, 0.1802], ["O", 0.1355, 0.6615, 0.2017], ["Ga", 0.5292, 0.7183, 0.2078], ["La", 0.8333, 0.103, 0.8156], ["Ga", 0.5443, 0.4882, 0.7523], ["La", 0.0795, 0.6854, 0.4026], ["O", 0.6448, 0.7022, 0.3168], ["La", 0.2588, 0.8188, 0.1629], ["La", 0.7244, 0.1491, 0.1199], ["O", 0.4079, 0.5688, 0.7612], ["La", 0.4505, 0.6695, 0.9388], ["O", 0.9935, 0.1697, 0.4704], ["O", 0.8182, 0.028, 0.9923], ["O", 0.338, 0.3709, 0.0616], ["O", 0.4635, 0.8548, 0.2656], ["O", 0.198, 0.5211, 0.3971], ["O", 0.8532, 0.7798, 0.1585], ["Ga", 0.9308, 0.3817, 0.6825], ["O", 0.5707, 0.1073, 0.2648], ["O", 0.3766, 0.0346, 0.693], ["La", 0.7389, 0.8442, 0.9813], ["Ga", 0.5861, 0.2287, 0.8588], ["O", 0.7247, 0.2475, 0.9274], ["Ga", 0.9844, 0.9108, 0.6818], ["Ga", 0.9519, 0.8972, 0.1985], ["O", 0.9829, 0.9398, 0.8381], ["La", 0.8148, 0.6587, 0.7322], ["O", 0.5815, 0.9794, 0.0567], ["O", 0.8701, 0.6522, 0.3793], ["O", 0.5128, 0.3722, 0.8554], ["O", 0.5049, 0.4481, 0.321], ["O", 0.4699, 0.8311, 0.8164], ["La", 0.1274, 0.3197, 0.4327], ["O", 0.2112, 0.0151, 0.8761], ["Ga", 0.4967, 0.9912, 0.1885], ["O", 0.0633, 0.8886, 0.0806], ["La", 0.169, 0.1503, 0.7262], ["La", 0.2742, 0.2005, 0.1624], ["Ga", 0.8569, 0.4997, 0.4367], ["O", 0.2507, 0.3119, 0.8305], ["O", 0.4567, 0.1788, 0.9389], ["O", 0.9437, 0.7779, 0.6092], ["Ga", 0.3112, 0.589, 0.4866], ["Ga", 0.3946, 0.8442, 0.4191], ["O", 0.9516, 0.492, 0.0643], ["Ga", 0.651, 0.4268, 0.256], ["O", 0.1407, 0.5382, 0.8941], ["O", 0.6202, 0.1599, 0.7199], ["Ga", 0.8562, 0.1507, 0.5334], ["O", 0.3472, 0.0137, 0.1324], ["O", 0.8935, 0.041, 0.2219], ["O", 0.3855, 0.4567, 0.5375], ["O", 0.7474, 0.5325, 0.1772], ["La", 0.0341, 0.667, 0.007], ["La", 0.5798, 0.5876, 0.4842], ["O", 0.6882, 0.7262, 0.581], ["O", 0.3128, 0.3072, 0.3293], ["O", 0.6502, 0.9583, 0.4769], ["La", 0.5876, 0.9045, 0.6666], ["La", 0.8057, 0.8432, 0.4646], ["La", 0.0602, 0.3494, 0.9481], ["O", 0.7369, 0.8648, 0.7847], ["O", 0.1287, 0.3665, 0.1708], ["O", 0.9039, 0.4353, 0.8287], ["La", 0.124, 0.0104, 0.4309], ["Ga", 0.3776, 0.3182, 0.9228], ["O", 0.8709, 0.0085, 0.6096], ["O", 0.0853, 0.3593, 0.6395], ["O", 0.0059, 0.2008, 0.822], ["O", 0.6137, 0.4211, 0.6267], ["O", 0.2169, 0.6613, 0.5922], ["Ga", 0.7829, 0.6669, 0.2428], ["O", 0.8901, 0.5087, 0.5892], ["Ga", 0.5821, 0.0885, 0.4199], ["Ga", 0.4304, 0.3492, 0.4245], ["O", 0.4941, 0.2211, 0.5047], ["Ga", 0.077, 0.9977, 0.9582], ["O", 0.7143, 0.4485, 0.4027], ["Ga", 0.381, 0.1076, 0.5536], ["O", 0.1301, 0.953, 0.6304], ["O", 0.0879, 0.1344, 0.0459], ["O", 0.4216, 0.0132, 0.4328], ["La", 0.2221, 0.4936, 0.7239], ["O", 0.6012, 0.7211, 0.0671], ["O", 0.9715, 0.4364, 0.35], ["La", 0.2855, 0.8307, 0.7015], ["O", 0.3953, 0.655, 0.1464], ["O", 0.9049, 0.2718, 0.1516], ["O", 0.654, 0.3361, 0.1324], ["O", 0.4266, 0.814, 0.5728], ["La", 0.7573, 0.4612, 0.982], ["O", 0.7099, 0.1842, 0.4748], ["O", 0.6481, 0.5734, 0.836], ["Ga", 0.6549, 0.2691, 0.6035], ["O", 0.8601, 0.6789, 0.924], ["O", 0.2366, 0.8427, 0.3811], ["Ga", 0.9763, 0.4084, 0.1957], ["O", 0.2948, 0.794, 0.9687], ["O", 0.9944, 0.8671, 0.3501], ["O", 0.4108, 0.6709, 0.3965], ["La", 0.2882, 0.499, 0.2122], ["O", 0.825, 0.2649, 0.6458], ["O", 0.1244, 0.1462, 0.2823], ["La", 0.4016, 0.985, 0.9264], ["O", 0.2372, 0.1677, 0.5305]]}, "structure_after_r2scan": {"lattice_angstrom": [[11.736, 0.009, -0.12], [0.009, 11.628, -0.009], [-0.12, -0.009, 11.561]], "sites_fractional": [["Ga", 0.0014, 0.151, 0.1772], ["O", 0.1395, 0.6626, 0.2003], ["Ga", 0.5298, 0.7223, 0.2106], ["La", 0.8281, 0.1008, 0.8154], ["Ga", 0.5468, 0.488, 0.7578], ["La", 0.0776, 0.6803, 0.3928], ["O", 0.6462, 0.706, 0.3207], ["La", 0.2611, 0.8203, 0.1616], ["La", 0.7252, 0.1414, 0.1255], ["O", 0.4104, 0.5659, 0.7658], ["La", 0.4557, 0.671, 0.9414], ["O", 0.9846, 0.1839, 0.4594], ["O", 0.824, 0.0211, 0.9991], ["O", 0.3403, 0.3694, 0.0649], ["O", 0.4615, 0.8573, 0.2676], ["O", 0.1994, 0.5198, 0.3968], ["O", 0.8511, 0.7756, 0.1522], ["Ga", 0.9408, 0.3609, 0.6912], ["O", 0.5695, 0.1068, 0.2674], ["O", 0.3803, 0.0307, 0.6971], ["La", 0.7338, 0.847, 0.9701], ["Ga", 0.583, 0.225, 0.8572], ["O", 0.7207, 0.2385, 0.9315], ["Ga", 0.9881, 0.9069, 0.6819], ["Ga", 0.9461, 0.8959, 0.1942], ["O", 0.9898, 0.9635, 0.8303], ["La", 0.8227, 0.6261, 0.7276], ["O", 0.5832, 0.9836, 0.0585], ["O", 0.8689, 0.6463, 0.3764], ["O", 0.5158, 0.3717, 0.861], ["O", 0.503, 0.4461, 0.323], ["O", 0.4847, 0.8297, 0.8222], ["La", 0.1285, 0.3196, 0.4327], ["O", 0.2134, 0.0187, 0.8837], ["Ga", 0.4968, 0.9922, 0.1883], ["O", 0.0627, 0.8884, 0.0815], ["La", 0.1657, 0.146, 0.7301], ["La", 0.273, 0.1999, 0.1628], ["Ga", 0.8585, 0.4931, 0.4358], ["O", 0.251, 0.3101, 0.834], ["O", 0.456, 0.1773, 0.9369], ["O", 0.9393, 0.7702, 0.624], ["Ga", 0.3109, 0.5904, 0.4877], ["Ga", 0.3892, 0.8448, 0.4199], ["O", 0.9442, 0.4975, 0.0656], ["Ga", 0.6467, 0.424, 0.2582], ["O", 0.1356, 0.5394, 0.8906], ["O", 0.6174, 0.1633, 0.7162], ["Ga", 0.8529, 0.1515, 0.5259], ["O", 0.3485, 0.0147, 0.1303], ["O", 0.8991, 0.0425, 0.227], ["O", 0.3878, 0.4595, 0.5388], ["O", 0.7302, 0.5341, 0.1732], ["La", 0.0295, 0.6697, 0.0061], ["La", 0.5775, 0.5884, 0.4842], ["O", 0.6888, 0.7173, 0.59], ["O", 0.3116, 0.3068, 0.3302], ["O", 0.6617, 0.9598, 0.4779], ["La", 0.5775, 0.9154, 0.6619], ["La", 0.8054, 0.8329, 0.4739], ["La", 0.0615, 0.3565, 0.9478], ["O", 0.7269, 0.927, 0.7859], ["O", 0.1285, 0.3697, 0.164], ["O", 0.8974, 0.4388, 0.8265], ["La", 0.0995, 0.0107, 0.4333], ["Ga", 0.3802, 0.3182, 0.9253], ["O", 0.8941, 0.0064, 0.5873], ["O", 0.0942, 0.359, 0.6368], ["O", 1.0, 0.2256, 0.8016], ["O", 0.6178, 0.4257, 0.631], ["O", 0.2168, 0.6596, 0.5935], ["Ga", 0.7777, 0.6662, 0.2396], ["O", 0.8987, 0.4909, 0.5879], ["Ga", 0.5834, 0.0866, 0.423], ["Ga", 0.4293, 0.3489, 0.4271], ["O", 0.4902, 0.2227, 0.5093], ["Ga", 0.0794, 0.9983, 0.9615], ["O", 0.7139, 0.4483, 0.4038], ["Ga", 0.3787, 0.1079, 0.5571], ["O", 0.1341, 0.9425, 0.6315], ["O", 0.0837, 0.1389, 0.0409], ["O", 0.435, 0.0084, 0.448], ["La", 0.2254, 0.4901, 0.7237], ["O", 0.6014, 0.7311, 0.0715], ["O", 0.9745, 0.4391, 0.3465], ["La", 0.2867, 0.8242, 0.704], ["O", 0.3981, 0.6552, 0.1462], ["O", 0.9056, 0.2737, 0.145], ["O", 0.6532, 0.3274, 0.1381], ["O", 0.4222, 0.8061, 0.5739], ["La", 0.7513, 0.4427, 0.9879], ["O", 0.7055, 0.1879, 0.4717], ["O", 0.6524, 0.5686, 0.8469], ["Ga", 0.6563, 0.2726, 0.603], ["O", 0.8729, 0.7058, 0.902], ["O", 0.2338, 0.8544, 0.3774], ["Ga", 0.9784, 0.409, 0.193], ["O", 0.2984, 0.7947, 0.9633], ["O", 0.9873, 0.8596, 0.3474], ["O", 0.404, 0.6718, 0.3926], ["La", 0.2918, 0.5003, 0.2134], ["O", 0.8224, 0.2586, 0.6453], ["O", 0.1248, 0.1449, 0.2808], ["La", 0.4052, 0.9837, 0.9249], ["O", 0.2329, 0.1593, 0.5338]]}, "run_times": ["r²SCAN and HSE06 on the channel's crystal in our DFT code (4 atoms): 11 s on 16 vCPUs (Intel Xeon).", "melt, quench and vibrations of the glass with PET-MAD, 6 runs (105 atoms): 1,977 to 2,139 s each on 4 vCPUs (AMD EPYC).", "r²SCAN relaxation of the glass in our DFT code, 6 runs (105 atoms): 121 to 1,697 s each on 16 vCPUs (AMD EPYC).", "levels of the glass in our DFT code, once with HSE06 and twice with dielectric-dependent PBE0, 6 runs (105 atoms): 342 to 593 s each on 16 vCPUs (AMD EPYC, Intel Xeon).", "melt and quench of the insulator on the channel with PET-MAD, 10 runs (287 atoms): 751 to 4,426 s each on 16 vCPUs (AMD EPYC, Intel Xeon).", "r²SCAN relaxation of the stack in our DFT code, 10 runs (377 atoms): 345 to 1,064 s each on 16 vCPUs (AMD EPYC, Intel Xeon)."]}